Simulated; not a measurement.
{"material": "amorphous SiO₂/largely crystalline HfO₂ with an oxide layer of 75% Sn and 25% Nb", "family": "dipole layers between amorphous silica and largely crystalline hafnia", "design": {"dopant": "Sn", "codopant": "Nb", "share": 25}, "added_cations_1e14_per_cm2": {"Nb": 1.81, "Sn": 5.44}, "method": "Learned potentials made this structure. NEP89 quenched the two films, and PET-MAD relaxed them, and then, with every mass set to 25 u, melted the middle of the stack at 5000 K, held it at 3200 K for 4.5 ps, cooled it to 1400 K in 9 ps and then to 100 K, and relaxed it. r²SCAN at 500 eV (PAW, Γ point, dipole correction) then relaxed it for up to 12 steps, towards 0.12 eV/Å. Atoms tagged 0 stayed where the potentials put them, and those tagged 2 moved as one body. The undoped stacks' and crystalline oxides' values were calculated beforehand in the DFT code, with the same PAW files. A threshold shift is the vacuum step of a blank, which is the same stack with a layer of HfO₂, less this stack's.", "check_against_measurements": "This method missed its check: for six elements, differences between mean shifts were 0.32 V off, where 0.25 was allowed and predicting no change gives 0.44. That supports a large change's direction, and not its size. The other quantities are unchecked. No measured shift was compared for Nb. No measured shift was compared for Sn.", "limits": "There is no silicon channel, gate metal or fixed charge, and the layer was put at the interface by hand. The potentials have no explicit long-range electrostatics. PET-MAD's energies favour large dipoles more than r²SCAN's do, so it probably exaggerates differences between layers. The slab's free faces can set its gap. The melt's height is fixed by an assumed volume for each oxide, which the added thickness mostly repeats.", "note": "This is one small glass. Its step scatters from glass to glass by 0.6 to 1.2 V, depending on the layer, so only the mean of many is a prediction. A state's shares are as the DFT code divides it among the atoms, and another division would give other shares.", "zero_of_the_shifts": "The blank only adds HfO₂ to HfO₂, which should shift nothing, yet its vacuum step lies 0.26 ± 0.05 V from that of the stack with no layer, for an unknown cause. So the zero of these shifts is unsure by about that much, and those from the blank were mostly more negative than the measured ones. This layer's mean shift is negative from the blank and positive from the stack with no layer, so the calculation doesn't show which way it moves a threshold.", "threshold_shift_of_all_cells_V": {"mean": -0.129, "standard_error": 0.076, "cells": 112, "mean_from_the_stack_with_no_layer": 0.129}, "left_out_of_the_mean_because": "the gap was under 0.2 eV", "r2SCAN": {"vacuum_step_hafnia_less_silica_eV": -1.515, "slab_gap_eV": 0.01, "highest_filled_state_shares": {"Si": 0.0, "O": 0.95, "Hf": 0.05, "Nb": 0.0, "Sn": 0.0}, "lowest_empty_state_shares": {"Si": 0.01, "O": 0.52, "Hf": 0.01, "Nb": 0.02, "Sn": 0.44}, "threshold_shift_V": -0.28, "largest_force_left_eV_per_angstrom": 0.117, "dopants": {"Nb": {"effective_coordination_number": 4.81, "oxygen_bond_angstrom": 1.907, "share_of_its_oxygens_on_Si": 0.0, "share_of_its_oxygens_on_Hf": 0.8}, "Sn": {"effective_coordination_number": 4.5, "oxygen_bond_angstrom": 2.006, "share_of_its_oxygens_on_Si": 0.48, "share_of_its_oxygens_on_Hf": 0.39}}, "Si_O_Si_bridges": 42, "oxygens_on_one_Si": 12, "O_O_bonds": 0}, "structure_from_the_learned_potentials": {"cell_angstrom": [10.5, 10.5, 30.0], "elements": "Si O O Si O O Si O O O O O O O O O O O Si Si O Si O O O O Si Si O O Si O O Si Si O Si O Si Si O O O O Si Si O O O O O O O Si Si O O O Si Si Si O O Si O O O Si O O O Si O O O O Hf O O O O Hf O O O O Hf O O O O O O Hf O Hf O O Hf O O O O Hf Hf Hf Hf Hf O Hf Hf Hf Hf O Hf Hf Hf O Hf O O O O Hf O Hf O O O O O O O O O O Hf O O Hf O Hf O O O Nb Sn O O O Sn Sn Sn O O O O Nb O Sn O O Sn O O O O O O", "tags": "0010011010001101100100001001101110110010011110000110110111001001011101011112112111121122221212222122122211212111212211221112211122121222112221121111111111111111111111111", "positions_angstrom": [[9.808, 4.388, 6.266], [6.827, 3.411, 8.059], [5.877, 9.866, 12.052], [0.954, 9.727, 6.713], [6.502, 7.398, 5.717], [4.837, 6.667, 10.168], [2.968, 4.481, 9.387], [2.878, 5.903, 8.622], [8.642, 7.47, 10.046], [0.759, 0.532, 5.727], [5.803, 4.938, 6.269], [9.678, 7.114, 7.721], [4.993, 5.6, 12.576], [5.888, 3.148, 13.158], [9.866, 4.404, 7.88], [3.116, 8.42, 9.406], [3.939, 1.386, 12.048], [4.779, 7.23, 7.554], [6.358, 0.833, 6.701], [8.86, 0.503, 11.402], [8.28, 4.0, 5.871], [10.03, 7.358, 6.158], [0.396, 3.266, 5.773], [7.738, 0.859, 7.6], [6.137, 4.11, 10.668], [0.888, 8.255, 6.032], [6.811, 3.658, 6.463], [7.164, 9.252, 12.811], [2.279, 9.983, 11.371], [4.859, 0.7, 7.417], [0.053, 4.236, 9.335], [0.724, 8.113, 10.494], [7.627, 4.981, 12.651], [3.263, 0.778, 7.851], [5.795, 3.24, 9.321], [3.103, 4.856, 10.972], [3.914, 7.117, 8.897], [10.159, 9.804, 7.735], [6.18, 4.523, 12.232], [6.037, 6.415, 6.912], [4.265, 3.652, 8.878], [9.893, 6.948, 12.376], [5.85, 1.717, 9.802], [1.581, 3.774, 9.044], [3.964, 6.154, 11.462], [0.844, 1.93, 6.578], [7.196, 6.24, 8.071], [6.655, 10.052, 5.72], [10.175, 5.834, 5.591], [1.746, 2.199, 11.245], [0.015, 5.648, 10.111], [2.39, 1.992, 7.141], [6.939, 7.668, 13.034], [2.776, 0.999, 11.007], [7.415, 8.677, 6.114], [8.524, 9.533, 11.97], [10.208, 1.052, 12.06], [3.185, 0.941, 9.445], [9.21, 0.554, 8.247], [8.287, 7.394, 8.489], [0.242, 2.547, 11.72], [6.299, 2.237, 5.856], [8.869, 8.301, 5.47], [2.259, 8.481, 10.797], [10.222, 1.77, 7.778], [9.963, 3.158, 10.398], [0.098, 3.516, 12.98], [6.526, 2.892, 14.738], [7.6, 8.695, 7.756], [9.019, 0.37, 9.805], [2.43, 9.941, 7.381], [10.052, 7.035, 10.789], [6.102, 0.03, 20.913], [2.933, 8.031, 17.671], [6.194, 5.65, 20.838], [6.303, 8.994, 24.519], [8.055, 2.052, 20.458], [9.917, 10.097, 17.26], [2.804, 8.997, 24.521], [9.778, 5.611, 20.792], [6.173, 2.651, 20.55], [5.077, 4.354, 17.392], [5.513, 1.83, 15.367], [4.549, 6.592, 22.516], [9.227, 5.982, 18.177], [5.277, 7.114, 16.056], [4.548, 2.594, 24.093], [9.801, 6.556, 24.478], [1.051, 9.316, 22.708], [2.801, 3.742, 24.53], [7.358, 9.86, 14.309], [6.299, 1.301, 24.464], [6.477, 4.232, 15.716], [2.802, 10.431, 22.987], [1.043, 1.346, 22.508], [6.303, 10.432, 22.991], [4.547, 1.341, 22.507], [2.857, 5.34, 20.979], [9.802, 10.436, 22.994], [9.803, 8.999, 24.525], [4.24, 5.472, 18.824], [4.552, 9.314, 22.702], [8.052, 1.345, 22.511], [4.553, 7.848, 24.097], [2.817, 9.19, 19.336], [7.962, 5.936, 19.803], [1.049, 2.594, 24.098], [1.207, 1.533, 20.331], [6.296, 3.742, 24.52], [1.153, 6.439, 20.359], [8.18, 5.406, 16.621], [4.723, 0.682, 16.802], [8.054, 7.848, 24.098], [9.986, 0.107, 20.839], [6.299, 5.182, 22.996], [2.8, 5.183, 23.003], [4.544, 1.58, 20.331], [2.869, 2.59, 20.346], [1.052, 7.85, 24.102], [9.799, 1.303, 24.468], [2.583, 7.685, 14.859], [9.34, 5.212, 14.84], [0.645, 8.169, 19.5], [9.801, 5.186, 23.004], [8.055, 6.594, 22.515], [10.183, 4.011, 18.753], [5.111, 8.035, 19.613], [1.212, 5.21, 18.856], [8.052, 4.068, 22.71], [8.055, 9.317, 22.705], [4.435, 0.041, 18.821], [2.802, 6.555, 24.474], [6.335, 9.8, 17.219], [2.797, 1.3, 24.458], [1.05, 4.069, 22.716], [6.304, 6.552, 24.468], [9.712, 9.532, 19.148], [0.836, 2.4, 18.317], [4.547, 4.065, 22.705], [8.049, 2.596, 24.097], [9.799, 3.745, 24.53], [6.477, 9.51, 19.26], [2.843, 0.064, 20.916], [1.047, 6.597, 22.52], [9.378, 3.714, 16.832], [3.447, 6.934, 16.263], [8.448, 6.49, 13.59], [0.568, 1.8, 15.249], [2.966, 7.4, 11.83], [7.749, 1.579, 11.846], [6.456, 8.653, 15.564], [5.836, 1.31, 11.73], [9.815, 3.221, 14.798], [8.034, 2.419, 14.572], [7.936, 7.193, 15.526], [2.741, 0.439, 16.422], [3.5, 5.046, 16.319], [4.428, 6.405, 20.39], [1.353, 0.039, 18.868], [0.852, 0.927, 16.983], [8.057, 8.206, 19.442], [10.073, 2.746, 20.48], [2.798, 9.807, 14.409], [2.86, 7.705, 20.63], [4.665, 9.664, 15.281], [6.7, 5.49, 18.012], [4.835, 2.473, 17.957], [8.002, 0.516, 19.163], [8.189, 3.909, 19.487]]}, "structure_after_r2SCAN": {"cell_angstrom": [10.5, 10.5, 30.0], "elements": "Si O O Si O O Si O O O O O O O O O O O Si Si O Si O O O O Si Si O O Si O O Si Si O Si O Si Si O O O O Si Si O O O O O O O Si Si O O O Si Si Si O O Si O O O Si O O O Si O O O O Hf O O O O Hf O O O O Hf O O O O O O Hf O Hf O O Hf O O O O Hf Hf Hf Hf Hf O Hf Hf Hf Hf O Hf Hf Hf O Hf O O O O Hf O Hf O O O O O O O O O O Hf O O Hf O Hf O O O Nb Sn O O O Sn Sn Sn O O O O Nb O Sn O O Sn O O O O O O", "tags": "0010011010001101100100001001101110110010011110000110110111001001011101011112112111121122221212222122122211212111212211221112211122121222112221121111111111111111111111111", "positions_angstrom": [[9.808, 4.388, 6.266], [6.827, 3.411, 8.059], [5.948, 9.821, 12.114], [0.954, 9.727, 6.713], [6.502, 7.398, 5.717], [4.834, 6.65, 10.17], [2.966, 4.478, 9.376], [2.878, 5.903, 8.622], [8.649, 7.453, 10.052], [0.759, 0.532, 5.727], [5.803, 4.938, 6.269], [9.678, 7.114, 7.721], [4.999, 5.556, 12.581], [5.908, 3.079, 13.13], [9.866, 4.404, 7.88], [3.118, 8.416, 9.434], [3.978, 1.294, 12.082], [4.779, 7.23, 7.554], [6.358, 0.833, 6.701], [8.895, 0.456, 11.39], [8.28, 4.0, 5.871], [10.03, 7.358, 6.158], [0.396, 3.266, 5.773], [7.738, 0.859, 7.6], [6.144, 4.086, 10.662], [0.888, 8.255, 6.032], [6.811, 3.658, 6.463], [7.262, 9.237, 12.85], [2.328, 9.928, 11.49], [4.859, 0.7, 7.417], [0.059, 4.226, 9.328], [0.732, 8.105, 10.53], [7.624, 4.951, 12.638], [3.263, 0.778, 7.851], [5.792, 3.227, 9.31], [3.104, 4.836, 10.967], [3.914, 7.117, 8.897], [10.159, 9.804, 7.735], [6.18, 4.475, 12.226], [6.037, 6.415, 6.912], [4.265, 3.652, 8.878], [9.907, 6.924, 12.385], [5.825, 1.698, 9.795], [1.586, 3.76, 9.043], [3.977, 6.118, 11.461], [0.844, 1.93, 6.578], [7.196, 6.24, 8.071], [6.655, 10.052, 5.72], [10.175, 5.834, 5.591], [1.792, 2.158, 11.252], [0.032, 5.633, 10.117], [2.39, 1.992, 7.141], [6.99, 7.658, 13.206], [2.807, 0.948, 11.029], [7.415, 8.677, 6.114], [8.586, 9.477, 11.958], [10.244, 1.007, 12.041], [3.181, 0.868, 9.465], [9.21, 0.554, 8.247], [8.287, 7.394, 8.489], [0.283, 2.503, 11.704], [6.299, 2.237, 5.856], [8.869, 8.301, 5.47], [2.27, 8.441, 10.822], [10.222, 1.77, 7.778], [9.998, 3.138, 10.405], [0.164, 3.428, 13.0], [6.558, 2.787, 14.688], [7.6, 8.695, 7.756], [9.03, 0.337, 9.801], [2.43, 9.941, 7.381], [10.056, 7.016, 10.789], [6.14, -0.296, 20.816], [3.021, 7.744, 17.567], [6.245, 5.348, 20.771], [6.37, 8.667, 24.442], [8.152, 1.715, 20.405], [9.967, 9.768, 17.162], [2.872, 8.669, 24.444], [9.859, 5.287, 20.723], [6.258, 2.303, 20.484], [5.147, 4.098, 17.346], [5.533, 1.747, 15.357], [4.617, 6.264, 22.439], [9.281, 5.717, 18.183], [5.332, 7.02, 15.962], [4.615, 2.266, 24.016], [9.868, 6.228, 24.4], [1.118, 8.988, 22.63], [2.868, 3.415, 24.453], [7.525, 9.839, 14.342], [6.366, 0.973, 24.386], [6.531, 4.122, 15.66], [2.869, 10.104, 22.91], [1.111, 1.018, 22.431], [6.37, 10.104, 22.914], [4.614, 1.013, 22.43], [2.931, 5.038, 20.887], [9.87, 10.108, 22.916], [9.87, 8.671, 24.448], [4.3, 5.228, 18.724], [4.62, 8.986, 22.624], [8.119, 1.017, 22.434], [4.62, 7.52, 24.02], [2.878, 8.884, 19.266], [8.032, 5.696, 19.82], [1.116, 2.266, 24.02], [1.261, 1.214, 20.255], [6.363, 3.415, 24.443], [1.226, 6.141, 20.291], [8.245, 5.226, 16.602], [4.792, 0.502, 16.742], [8.121, 7.52, 24.021], [10.056, -0.198, 20.735], [6.367, 4.855, 22.919], [2.867, 4.855, 22.926], [4.585, 1.272, 20.274], [2.917, 2.28, 20.282], [1.119, 7.522, 24.025], [9.867, 0.976, 24.391], [2.663, 7.614, 14.728], [9.391, 5.048, 14.815], [0.735, 7.881, 19.414], [9.869, 4.858, 22.927], [8.122, 6.266, 22.438], [10.242, 3.744, 18.694], [5.152, 7.76, 19.523], [1.274, 4.923, 18.776], [8.119, 3.74, 22.633], [8.123, 8.989, 22.628], [4.467, -0.228, 18.708], [2.869, 6.227, 24.397], [6.349, 9.609, 17.105], [2.864, 0.973, 24.381], [1.118, 3.742, 22.638], [6.372, 6.224, 24.391], [9.77, 9.208, 19.06], [0.854, 2.102, 18.224], [4.614, 3.737, 22.628], [8.117, 2.269, 24.02], [9.866, 3.417, 24.453], [6.514, 9.218, 19.153], [2.905, -0.244, 20.823], [1.115, 6.269, 22.443], [9.414, 3.508, 16.773], [3.536, 6.718, 16.138], [8.52, 6.377, 13.609], [0.557, 1.562, 15.193], [2.991, 7.372, 11.857], [7.778, 1.523, 11.832], [6.597, 8.491, 15.433], [5.871, 1.252, 11.702], [9.842, 3.041, 14.765], [8.051, 2.282, 14.514], [8.051, 7.049, 15.565], [2.763, 0.137, 16.196], [3.637, 4.851, 16.19], [4.489, 6.12, 20.329], [1.439, -0.244, 18.736], [0.857, 0.64, 16.891], [8.097, 7.917, 19.374], [10.136, 2.455, 20.408], [2.977, 9.579, 14.365], [2.923, 7.408, 20.566], [4.826, 9.58, 15.053], [6.774, 5.181, 18.016], [4.873, 2.213, 17.931], [8.061, 0.194, 19.087], [8.237, 3.614, 19.496]]}, "run_times": ["melt and quench of 2 cells with the learned potential PET-MAD, 64 runs (169 atoms): 3,264 to 5,570 s each on 4 vCPUs (AMD EPYC, Intel Xeon).", "r²SCAN relaxation, 126 runs (169 atoms): 157 to 1,310 s each on 16 vCPUs (AMD EPYC, Intel Xeon).", "HSE06 single point, 3 runs (169 atoms): 434 to 859 s each on 16 vCPUs (AMD EPYC, Intel Xeon)."]}